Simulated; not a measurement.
{"formula": "CoCr3P6Te2O24", "space_group": "P1", "property": "electric field gradients and quadrupole couplings", "method": {"name": "r²SCAN+U (U = 2.3 eV on Co and 1 eV on Cr)", "program": "dft", "known_error": "In our tests on 74 crystals, none a known magnet or with a U, 83 quadrupole couplings lay typically 10% from the measured ones, but small ones can be far off, and in four salts with nearly degenerate d orbitals Fe's Mössbauer splittings were mostly 1.6 to 3 times too large."}, "notes": ["The gradients are for atoms at rest. Vzz is the tensor's principal value of largest size. A coupling is the size of eQVzz/h, for the isotope's tabulated quadrupole moment Q (Stone, IAEA, INDC(NDS)-0833, 2021). A site's number counts its element's sites in the structure's order.", "Spin–orbit coupling is left out, which can move the gradients at and beside Te. In our tests it moved some heavy elements' by next to nothing, and Bi's in Bi₂Se₃ by over half.", "The gradients are those of the magnetic state, whose order, uneven filling of the orbitals or slight distortion can give a site a gradient or an asymmetry that the structure's symmetry forbids. Where it makes a site's atoms differ, the largest is given. An NQR line leaves out the hyperfine field of that order, which would split it.", "The remaining notes are on the crystal's structure and ground state.", "In our tests on oxides, the gap in r²SCAN with a U missed measured ones by 0.5 eV on average, and was about as often too wide as too narrow.", "With spin–orbit coupling a gap in r²SCAN+U is usually too narrow, so it needn't be nearer the real one than the gap without.", "r²SCAN+U can choose the wrong magnetic order, or give one to a crystal that really has none.", "With a U, an order of the d orbitals can distort a crystal far more than it really does."], "caution": "Some of these results are doubtful; see the notes after them.", "structure": {"cell": {"a": 8.464, "b": 8.479, "c": 8.695, "alpha": 61.33, "beta": 61.93, "gamma": 60.19}, "sites": [["Co", "1a", 0, 0, 0], ["Cr", "1a", 0.1919, 0.1864, 0.4449], ["Cr", "1a", 0.4892, 0.4775, 0.5472], ["Cr", "1a", 0.7025, 0.684, 0.925], ["P", "1a", 0.0899, 0.7787, 0.7599], ["P", "1a", 0.2989, 0.5774, 0.2546], ["P", "1a", 0.396, 0.0725, 0.7446], ["P", "1a", 0.5767, 0.8731, 0.2458], ["P", "1a", 0.8008, 0.378, 0.7434], ["P", "1a", 0.8624, 0.2955, 0.2571], ["Te", "1a", 0.334, 0.3422, 0.9671], ["Te", "1a", 0.8612, 0.8516, 0.4308], ["O", "1a", 0.0168, 0.288, 0.3045], ["O", "1a", 0.0397, 0.7835, 0.948], ["O", "1a", 0.0883, 0.7421, 0.2496], ["O", "1a", 0.1303, 0.9487, 0.5977], ["O", "1a", 0.2431, 0.0237, 0.9192], ["O", "1a", 0.2857, 0.4049, 0.2496], ["O", "1a", 0.2912, 0.595, 0.7499], ["O", "1a", 0.2996, 0.5555, 0.4375], ["O", "1a", 0.3754, 0.1152, 0.5637], ["O", "1a", 0.3918, 0.265, 0.7474], ["O", "1a", 0.3946, 0.0538, 0.25], ["O", "1a", 0.4502, 0.6422, 0.0865], ["O", "1a", 0.556, 0.7015, 0.414], ["O", "1a", 0.5974, 0.9283, 0.7448], ["O", "1a", 0.6525, 0.3693, 0.6941], ["O", "1a", 0.6533, 0.8427, 0.064], ["O", "1a", 0.6686, 0.3158, 0.4015], ["O", "1a", 0.7316, 0.9222, 0.2598], ["O", "1a", 0.7341, 0.5829, 0.746], ["O", "1a", 0.7989, 0.2322, 0.9331], ["O", "1a", 0.8569, 0.4368, 0.0678], ["O", "1a", 0.9282, 0.0804, 0.2539], ["O", "1a", 0.9494, 0.7272, 0.7448], ["O", "1a", 0.9966, 0.3432, 0.5976]], "relaxed_in": "r²SCAN+U (U = 2.3 eV on Co and 1 eV on Cr)", "starting_structure": "a calculated one from the Materials Project"}, "values": {"sites": {"Co": {"Vzz_1e21_V_per_m2": 6.22, "asymmetry": 0.21, "Vzz_axis": "at 70° to its shortest bond (to O)", "isotope": "59Co", "quadrupole_coupling_size_MHz": 63.1, "highest_NQR_line_MHz": 13.5}, "Cr1": {"Vzz_1e21_V_per_m2": 1.94, "asymmetry": 0.7, "isotope": "53Cr", "quadrupole_coupling_size_MHz": 7.03, "highest_NQR_line_MHz": 3.79}, "Cr2": {"Vzz_1e21_V_per_m2": -3.19, "asymmetry": 0.43, "isotope": "53Cr", "quadrupole_coupling_size_MHz": 11.6, "highest_NQR_line_MHz": 5.96}, "Cr3": {"Vzz_1e21_V_per_m2": 2.41, "asymmetry": 0.05, "isotope": "53Cr", "quadrupole_coupling_size_MHz": 8.74, "highest_NQR_line_MHz": 4.37}, "P1": {"Vzz_1e21_V_per_m2": 5.59, "asymmetry": 0.26}, "P2": {"Vzz_1e21_V_per_m2": 5.58, "asymmetry": 0.19}, "P3": {"Vzz_1e21_V_per_m2": 5.36, "asymmetry": 0.31}, "P4": {"Vzz_1e21_V_per_m2": 5.34, "asymmetry": 0.2}, "P5": {"Vzz_1e21_V_per_m2": -1.72, "asymmetry": 0.76}, "P6": {"Vzz_1e21_V_per_m2": 5.75, "asymmetry": 0.11}, "Te1": {"Vzz_1e21_V_per_m2": -96.6, "asymmetry": 0.2}, "Te2": {"Vzz_1e21_V_per_m2": -27.0, "asymmetry": 0.07}, "O1": {"Vzz_1e21_V_per_m2": 10.3, "asymmetry": 0.17, "isotope": "17O", "quadrupole_coupling_size_MHz": 6.37, "highest_NQR_line_MHz": 1.9}, "O2": {"Vzz_1e21_V_per_m2": 8.09, "asymmetry": 0.68, "isotope": "17O", "quadrupole_coupling_size_MHz": 5.01, "highest_NQR_line_MHz": 1.4}, "O3": {"Vzz_1e21_V_per_m2": 13.3, "asymmetry": 0.58, "isotope": "17O", "quadrupole_coupling_size_MHz": 8.22, "highest_NQR_line_MHz": 2.33}, "O4": {"Vzz_1e21_V_per_m2": 10.8, "asymmetry": 0.13, "isotope": "17O", "quadrupole_coupling_size_MHz": 6.68, "highest_NQR_line_MHz": 2.0}, "O5": {"Vzz_1e21_V_per_m2": 9.0, "asymmetry": 0.39, "isotope": "17O", "quadrupole_coupling_size_MHz": 5.57, "highest_NQR_line_MHz": 1.62}, "O6": {"Vzz_1e21_V_per_m2": 9.31, "asymmetry": 0.94, "isotope": "17O", "quadrupole_coupling_size_MHz": 5.76, "highest_NQR_line_MHz": 1.54}, "O7": {"Vzz_1e21_V_per_m2": -11.3, "asymmetry": 0.93, "isotope": "17O", "quadrupole_coupling_size_MHz": 6.99, "highest_NQR_line_MHz": 1.87}, "O8": {"Vzz_1e21_V_per_m2": 9.72, "asymmetry": 0.24, "isotope": "17O", "quadrupole_coupling_size_MHz": 6.02, "highest_NQR_line_MHz": 1.79}, "O9": {"Vzz_1e21_V_per_m2": 10.2, "asymmetry": 0.13, "isotope": "17O", "quadrupole_coupling_size_MHz": 6.33, "highest_NQR_line_MHz": 1.89}, "O10": {"Vzz_1e21_V_per_m2": -11.8, "asymmetry": 0.91, "isotope": "17O", "quadrupole_coupling_size_MHz": 7.31, "highest_NQR_line_MHz": 1.96}, "O11": {"Vzz_1e21_V_per_m2": 9.16, "asymmetry": 0.78, "isotope": "17O", "quadrupole_coupling_size_MHz": 5.67, "highest_NQR_line_MHz": 1.55}, "O12": {"Vzz_1e21_V_per_m2": 11.2, "asymmetry": 0.19, "isotope": "17O", "quadrupole_coupling_size_MHz": 6.92, "highest_NQR_line_MHz": 2.06}, "O13": {"Vzz_1e21_V_per_m2": 10.2, "asymmetry": 0.14, "isotope": "17O", "quadrupole_coupling_size_MHz": 6.3, "highest_NQR_line_MHz": 1.88}, "O14": {"Vzz_1e21_V_per_m2": 8.9, "asymmetry": 0.74, "isotope": "17O", "quadrupole_coupling_size_MHz": 5.51, "highest_NQR_line_MHz": 1.52}, "O15": {"Vzz_1e21_V_per_m2": 9.26, "asymmetry": 0.64, "isotope": "17O", "quadrupole_coupling_size_MHz": 5.73, "highest_NQR_line_MHz": 1.61}, "O16": {"Vzz_1e21_V_per_m2": 10.4, "asymmetry": 0.22, "isotope": "17O", "quadrupole_coupling_size_MHz": 6.47, "highest_NQR_line_MHz": 1.92}, "O17": {"Vzz_1e21_V_per_m2": 9.46, "asymmetry": 0.46, "isotope": "17O", "quadrupole_coupling_size_MHz": 5.86, "highest_NQR_line_MHz": 1.69}, "O18": {"Vzz_1e21_V_per_m2": 13.6, "asymmetry": 0.44, "isotope": "17O", "quadrupole_coupling_size_MHz": 8.45, "highest_NQR_line_MHz": 2.45}, "O19": {"Vzz_1e21_V_per_m2": 8.73, "asymmetry": 0.78, "isotope": "17O", "quadrupole_coupling_size_MHz": 5.4, "highest_NQR_line_MHz": 1.48}, "O20": {"Vzz_1e21_V_per_m2": 8.71, "asymmetry": 0.52, "isotope": "17O", "quadrupole_coupling_size_MHz": 5.39, "highest_NQR_line_MHz": 1.54}, "O21": {"Vzz_1e21_V_per_m2": 10.5, "asymmetry": 0.31, "isotope": "17O", "quadrupole_coupling_size_MHz": 6.52, "highest_NQR_line_MHz": 1.92}, "O22": {"Vzz_1e21_V_per_m2": 12.8, "asymmetry": 0.66, "isotope": "17O", "quadrupole_coupling_size_MHz": 7.95, "highest_NQR_line_MHz": 2.22}, "O23": {"Vzz_1e21_V_per_m2": 9.2, "asymmetry": 0.62, "isotope": "17O", "quadrupole_coupling_size_MHz": 5.69, "highest_NQR_line_MHz": 1.6}, "O24": {"Vzz_1e21_V_per_m2": 10.3, "asymmetry": 0.23, "isotope": "17O", "quadrupole_coupling_size_MHz": 6.37, "highest_NQR_line_MHz": 1.89}}}, "ground_state": {"method": "r²SCAN+U", "program": "dft", "energy_above_hull_meV_per_atom": 91, "magnetic_order": "ferrimagnetic", "kind_of_order_is_decided_in_this_method": false}, "notes_on_the_results": {"notes": ["By Löwdin's projections, Co's d orbitals hold 7.21 electrons, and dxy + dx²−y² − (dxz + dyz)/2 − dz² is −0.09, with z along the axis of Vzz. These counts move charge from anions to cations, so they compare only between sites with like neighbours, and to about 0.03 electron. A positive imbalance makes Vzz more positive, but uneven p orbitals, which aren't counted, often outweigh it.", "Where the asymmetry is near 1, Vzz's sign and axis say little.", "The remaining notes are on the crystal's structure and ground state.", "The crystal's relaxation moved far from the starting structure.", "The crystal's relaxation began in space group R3 with 36 atoms in the primitive cell, and didn't keep that symmetry.", "The magnetic order is undecided, since the lowest states are too close to rank with confidence.", "The electrons with a U may settle in several states, and this is the lowest that a search found in this cell.", "The ground state's band edges weren't searched for again with spin–orbit coupling, so its gap with that may be too wide."]}, "run_times": {"this_property": ["r²SCAN+U single point with electric field gradients (36 atoms, 108 k-points, spin-polarised): 2.8 min on 16 vCPUs (AMD EPYC).", "r²SCAN+U single point (36 atoms, 108 k-points, spin-polarised): 3.5 min on 16 vCPUs (AMD EPYC).", "Together these used 1.7 vCPU-hours."]}}